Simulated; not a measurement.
{"formula": "Ba2Pd3As2", "space_group": "P2_1/c", "property": "electric field gradients and quadrupole couplings", "method": {"name": "r²SCAN+rVV10", "program": "dft", "known_error": "In our tests on 74 crystals, 83 quadrupole couplings of various elements lay typically 10% from the measured ones, and within 25% four times in five, though small ones can be far off."}, "notes": ["The gradients are for atoms at rest. Vzz is the tensor's principal value of largest size. A coupling is the size of eQVzz/h, for the isotope's tabulated quadrupole moment Q (Stone, IAEA, INDC(NDS)-0833, 2021). A site's number counts its element's sites in the structure's order."], "caution": "Some of these results are doubtful; see the notes after them.", "values": {"sites": {"Ba": {"Vzz_1e21_V_per_m2": -5.1, "asymmetry": 0.63, "isotope": "137Ba", "quadrupole_coupling_size_MHz": 29.1, "highest_NQR_line_MHz": 15.5}, "Pd1": {"Vzz_1e21_V_per_m2": null}, "Pd2": {"Vzz_1e21_V_per_m2": null}, "As": {"Vzz_1e21_V_per_m2": -10.2, "asymmetry": 0.81, "Vzz_axis": "at 16° to its shortest bond (to Pd)", "isotope": "75As", "quadrupole_coupling_size_MHz": 76.9, "highest_NQR_line_MHz": 42.5}}}, "structure": {"cell": {"a": 6.569, "b": 6.879, "c": 8.363, "beta": 112.03}, "sites": [["Ba", "4e", 0.2026, 0.1184, 0.3864], ["Pd", "2a", 0, 0, 0], ["Pd", "4e", 0.4113, 0.5881, 0.3433], ["As", "4e", 0.3311, 0.6908, 0.6024]], "relaxed_in": "r²SCAN+rVV10", "starting_structure": "a calculated one from the Alexandria database"}, "ground_state": {"method": "r²SCAN+rVV10", "program": "dft", "energy_above_hull_meV_per_atom": 60, "magnetic_order": "none"}, "notes_on_the_results": {"notes": ["In 10²¹ V/m², Vzz comes out as −22.4 (asymmetry 0.19) at Pd1 and +8.15 (asymmetry 0.47) at Pd2. That isn't given as a value, since it's what is left of large parts that cancel, on which our codes have disagreed.", "By Löwdin's projections, As's p orbital along the axis of Vzz holds 1.33 electrons, and the two across it 1.23 each on average. These counts move charge from anions to cations, so they compare only between sites with like neighbours, and to about 0.03 electron. In our tests an imbalance of under 0.2 electron followed the gradient poorly.", "At Ba, a coarser mesh of k-points may change the gradient by up to a quarter, or by 0.04 × 10²¹ V/m² where it is small.", "Where the asymmetry is near 1, Vzz's sign and axis say little."]}, "run_times": {"this_property": ["r²SCAN+rVV10 single point with electric field gradients, 2 runs (14 atoms): 19 s (252 k-points) and 48 s (576 k-points) on 16 vCPUs (AMD EPYC).", "r²SCAN+rVV10 single point (14 atoms, 252 k-points): 32 s on 16 vCPUs (AMD EPYC).", "Together these used 26 vCPU-minutes."]}}